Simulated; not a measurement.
{"formula": "TeO2", "space_group": "P2_12_12_1", "property": "point defect", "of": {"defect": "interstitial Li"}, "method": {"name": "r²SCAN supercell at one k-point, searched from several starting structures in PBEsol, corrected for its size, and set against HSE06's band edges", "program": "VASP 6.6.1, with our DFT code for the band edges and the permittivity, and pydefect 0.10.1 for the correction", "known_error": "This sort of defect wasn't checked systematically, but donors' levels deeper than 0.1 eV were 0.4 eV from measured ones on average, and anion vacancies' 0.6 eV; formation energies were 0.5 eV off for Schottky and Frenkel pairs, nearly all in halides, and a like calculation of neutral oxygen vacancies was 0.8 eV off."}, "notes": ["Charges from +1 to −1 were calculated, in a supercell of 48 atoms whose images lie 9.8 Å apart. There, at one mean-value k-point, away from Γ, VASP relaxed eight defect structures with PBEsol, and then, with r²SCAN, the best at each charge that the defect held. A relaxation stops, often at its first step in the second functional, once it is predicted to gain under 4 meV more in the first or 8 meV in the second, and that gain is counted. One that runs out of steps may have up to 50 meV left. The size correction (after Kumagai and Oba) uses a static permittivity of 11 to 22 by axis.", "Only its likeliest places were calculated, so a lower one may have been missed. Only the nearest neighbours are listed, so longer bonds may be left out. HSE06 often makes so wide a gap too narrow, by a few tenths of an eV or, in the widest, by over 2 eV, so levels may lie further from one edge or both than is given, and one just inside the true gap may be missed. The edges' error also passes into the formation energies of charged states, and of those with a shallow or localised carrier.", "The remaining notes are on the crystal's structure and ground state.", "The gap in r²SCAN is typically 20 to 30% too narrow, by our tests.", "With spin–orbit coupling a gap in r²SCAN is usually too narrow, so it needn't be nearer the real one than the gap without."], "caution": "Some of these results are doubtful; see the notes after them.", "structure": {"cell": {"a": 4.433, "b": 4.882, "c": 8.785}, "sites": [["Te", "4a", 0.1184, 0.0321, 0.3975], ["O", "4a", 0.1712, 0.2464, 0.2246], ["O", "4a", 0.2252, 0.3572, 0.5397]], "relaxed_in": "r²SCAN", "starting_structure": "a measured one from the Crystallography Open Database"}, "values": {"host_band_gap_eV": 4.25, "stable_charges": [1, 0], "further_charges_may_be_stable": true, "transition_levels": [{"charges": "+1/0", "above_valence_band_eV": 3.33, "below_conduction_band_eV": 0.91, "kind": "electron localised at the defect"}], "formation_energy_with_fermi_level_at_valence_band_top_eV": {"+1": -1.33, "0": 2.0}, "formation_energy_with_fermi_level_in_mid_gap_eV": 0.8, "growth_for_these_energies": {"favours_the_defect": "most", "chemical_potentials_from_elements_at_0_K_eV": {"Li": -2.96}, "in_equilibrium_with": ["elemental Te", "solid Li₂Te₂O₅ from the Materials Project"]}, "unpaired_electrons": {"+1": 0, "0": 1}, "capture_of_a_carrier": {"charge_before": 0, "captures": "hole", "zero_phonon_line_eV": 3.33, "relaxation_energy_eV": 1.64, "mean_phonon_energy_meV": 46, "huang_rhys_factor": 36.0, "classical_barrier_to_nonradiative_capture_eV": 0.43, "emission_peak_if_radiative_eV": 1.69, "emission_width_at_300_K_eV": 0.77}}, "ground_state": {"method": "r²SCAN", "program": "our DFT code", "energy_above_hull_meV_per_atom": 0, "magnetic_order": "none"}, "notes_on_the_results": {"notes": ["Aligned by the mean electrostatic potential, HSE06's valence-band top lies 0.50 eV below r²SCAN's, and its conduction-band bottom 0.28 eV above r²SCAN's, whose gap is 3.46 eV with the supercell's settings. These values leave out spin–orbit coupling, which narrows the ground state's gap by 0.13 eV. Unless it is said below, a deep level stays put while those edges move, so its depth changes by that edge's shift.", "At the level (+1/0) the electron is localised on a single Te (one with 4 O neighbours). Its energy is taken from the orbital that it fills, in the distorted cell with that orbital empty, since r²SCAN would spread it out, and moves with the conduction-band bottom from r²SCAN to HSE06.", "At a charge of +1, it has 4 O at 1.90 to 2.19 Å. At a charge of −1, it has 3 O at 1.86 to 2.09 Å, and one O atom has moved 1.0 Å off its site. At a charge of 0 the defect has the localised electron. 48% of its orbital is on one Te, with 23% in all on two O nearby. The Te's 4 bonds to O, of 1.88 to 2.13 Å, lengthen by between 0.01 and 0.34 Å. The Te moves 0.30 Å relative to those neighbours. Another bond of 2.43 Å, between one O and one Te, shortens by 0.46 Å.", "From its element at 0 K, whatever else that would form, it costs 2.96 eV less.", "At a charge of 0 the defect can capture a hole from the valence-band top, which frees 3.33 eV. The atoms then move, by 5.6 amu^½ Å in mass-weighted distance, and give 1.64 eV to phonons, so the emission peaks at 1.69 eV. Of that relaxation, 0.33 eV is the correction for the cell's size, mostly for the ions' polarisation beyond it. The motion and its forces are only those within the cell. By the forces that set off that motion, the phonons' mean energy is 46 meV, and so the Huang–Rhys factor is 36. That makes the band 0.64 eV wide at half its height in the cold, and 0.77 eV at 300 K. The two states' parabolas cross 0.43 eV up, which is the classical barrier to capture without light. Any error in HSE06's gap passes into these energies. Stiff modes rule the phonons' mean energy, so the Huang–Rhys factor is a lower bound. In our tests in GaN, this method's emission peaks were 0.15 to 0.9 eV too low.", "At a charge of −1 at least one starting structure didn't settle, or rearranged the whole cell, and is left out.", "A charge more negative than 0 would be unusual for this defect, and isn't counted. Its last electrons may be trapped on the host's atoms beside it. By this method an electron also traps itself in the perfect crystal, by 0.62 eV, so no more than the rest of its depth binds it to the defect. Whether a charge more negative than 0 is stable isn't known, since that turns on an energy that this method can't give.", "These numbers aren't settled, and are only for information. With the Fermi level at the valence-band top, the formation energy came out at 5.51 eV at a charge of −1. Counted from the valence-band top, the runs put the level (0/−1) at 3.50 eV.", "O₂ is taken as no richer than at 1000 K and 1 bar, and all else is at 0 K. With the Fermi level less than 1.33 eV above the valence-band top its energy is below zero, so it would form until it had pushed the Fermi level back."]}, "run_times": {"this_property": ["Our DFT code, r²SCAN single point (12 atoms, 48 k-points): 8 s on 4 vCPUs (AMD EPYC).", "Our DFT code, HSE06 single point with band energies (12 atoms, 32 k-points, bands at 4 k-points): 43 s on 16 vCPUs (AMD EPYC).", "Our DFT code, r²SCAN single point with band energies (12 atoms, 108 k-points, bands at 4 k-points): 9 s on 4 vCPUs (AMD EPYC).", "Our DFT code, r²SCAN DFPT Γ-point phonons, permittivity and Born charges with their ground state (12 atoms, 48 k-points, further k-points of its own for the field's response): 21 s on 16 vCPUs (AMD EPYC).", "pydefect, finite-size charge corrections, 16 runs: 2 to 3 s each on 4 vCPUs (AMD EPYC), summing to 39 s.", "Its runs, timed or not, include those on the perfect crystal, and any on an element, but not those behind its hull of competing phases."]}}